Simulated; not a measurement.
{"formula": "Mg2ScNbN4", "space_group": "P2/m", "property": "Seebeck coefficient against doping and temperature", "of": {"carriers": "holes"}, "method": {"name": "Boltzmann equation at a constant relaxation time, on r²SCAN's bands with spin–orbit coupling", "program": "The DFT code and BoltzTraP2 26.3.1", "known_error": "In our tests on 18 doped crystals with gaps under 1 eV in r²SCAN, it missed 76 measured coefficients by 24 μV/K in the median, and nine in ten by under 100."}, "notes": ["BoltzTraP2 interpolated the bands from 388 k-points that symmetry leaves distinct, and misses further points near the edges by about 2 meV.", "The undoped values hang on the gap, and the coefficient above all on the assumption that electrons and holes have the same relaxation time. At 300 K they hold only for a perfect crystal, since a real one's defects can outnumber so few carriers. At 300 K the coefficient can be tens of μV/K off, since the sums count no state over 18 kT from the Fermi level.", "Each mass is that of one parabolic band with as many holes and the same conductivity or Seebeck coefficient. Those are of the holes alone, and count the undoped crystal's own among them.", "The values without an axis are for grains of all orientations side by side. In so low a symmetry the axes are the conductivity's principal ones, which are found anew at each doping and temperature.", "While one sign of carrier conducts, the coefficient depends on how the relaxation time changes with energy, and not on its length. The second set of values has scattering in proportion to the density of states, which in doped crystals missed measurements by more, nearly always falling short, and sometimes had the wrong sign.", "Doping only moves the Fermi level in the static crystal's bands, which is crude at 10²¹ per cm³. Phonon drag and polarons are left out, and whether the crystal can be so doped or so heated isn't calculated."], "caution": "Some of these results are doubtful; see the notes after them.", "values": {"net_doping_per_cm3": [1e+18, 1e+19, 1e+20, 1e+21], "seebeck_coefficient_microvolt_per_K": {"300 K": [508, 316, 162, 77], "600 K": [489, 463, 280, 131], "900 K": [-45, 338, 342, 170]}, "seebeck_coefficient_with_scattering_by_density_of_states_microvolt_per_K": {"300 K": [403, 214, 64, 45], "600 K": [41, 330, 160, 71], "900 K": [-299, -100, 219, 101]}, "seebeck_coefficient_by_axis_microvolt_per_K": {"best conducting": {"300 K": [483, 292, 137, 76], "600 K": [424, 438, 272, 132], "900 K": [-145, 259, 342, 172]}, "second": {"300 K": [515, 322, 154, 76], "600 K": [554, 457, 259, 131], "900 K": [-93, 396, 332, 172]}, "third": {"300 K": [590, 401, 254, 78], "600 K": [505, 521, 327, 129], "900 K": [305, 380, 357, 163]}}, "conductivity_over_relaxation_time_1e18_per_ohm_m_s": {"300 K": [0.044, 0.43, 3.9, 28], "600 K": [0.041, 0.34, 3.2, 28], "900 K": [0.31, 0.4, 2.9, 27]}, "conductivity_over_relaxation_time_by_axis_1e18_per_ohm_m_s": {"best conducting": {"300 K": [0.066, 0.63, 5.0, 30], "600 K": [0.052, 0.4, 3.7, 30], "900 K": [0.45, 0.48, 3.3, 29]}, "second": {"300 K": [0.052, 0.51, 4.8, 27], "600 K": [0.045, 0.39, 3.7, 28], "900 K": [0.33, 0.41, 3.2, 27]}, "third": {"300 K": [0.014, 0.14, 1.8, 27], "600 K": [0.028, 0.22, 2.3, 25], "900 K": [0.17, 0.31, 2.3, 23]}}, "undoped_seebeck_coefficient_microvolt_per_K": {"300 K": -245, "600 K": -144, "900 K": -102}, "undoped_seebeck_coefficient_with_scattering_by_density_of_states_microvolt_per_K": {"300 K": -687, "600 K": -422, "900 K": -304}, "undoped_seebeck_coefficient_by_axis_microvolt_per_K": {"best conducting": {"300 K": -257, "600 K": -231, "900 K": -192}, "second": {"300 K": -334, "600 K": -213, "900 K": -149}, "third": {"300 K": -33, "600 K": 235, "900 K": 261}}, "undoped_conductivity_over_relaxation_time_1e18_per_ohm_m_s": {"300 K": 4.9e-05, "600 K": 0.029, "900 K": 0.33}, "undoped_conductivity_over_relaxation_time_by_axis_1e18_per_ohm_m_s": {"best conducting": {"300 K": 7.4e-05, "600 K": 0.042, "900 K": 0.47}, "second": {"300 K": 4.8e-05, "600 K": 0.03, "900 K": 0.34}, "third": {"300 K": 2.4e-05, "600 K": 0.015, "900 K": 0.16}}, "undoped_carriers_of_each_sign_per_cm3": {"300 K": 410000000000000.0, "600 K": 2.8e+17, "900 K": 3.5e+18}, "fermi_level_below_the_valence_band_top_eV": {"300 K": [-0.08, -0.02, 0.06, 0.19], "600 K": [-0.24, -0.12, 0.01, 0.18], "900 K": [-0.33, -0.25, -0.07, 0.15]}, "conductivity_mass_in_electron_masses": {"300 K": [0.64, 0.65, 0.73, 1.0], "600 K": [0.83, 0.84, 0.87, 1.0], "900 K": [0.95, 0.96, 0.97, 1.1]}, "seebeck_mass_in_electron_masses": {"300 K": [1.1, 1.2, 1.5, 2.7], "600 K": [1.8, 1.9, 2.0, 2.5], "900 K": [2.2, 2.2, 2.3, 2.4]}, "highest_power_factor_over_relaxation_time_1e10_W_per_m_K2_s": {"300 K": 17, "600 K": 47, "900 K": 76}, "doping_at_that_power_factor_per_cm3": {"300 K": 8e+20, "600 K": 1e+21, "900 K": 1e+21}, "seebeck_coefficient_at_that_power_factor_microvolt_per_K": {"300 K": 88, "600 K": 131, "900 K": 170}, "with_a_coefficient_of_at_least_100_microvolt_per_K": {"highest_power_factor_over_relaxation_time_1e10_W_per_m_K2_s": {"300 K": 16}, "doping_at_that_power_factor_per_cm3": {"300 K": 5e+20}, "seebeck_coefficient_at_that_power_factor_microvolt_per_K": {"300 K": 100}}, "gap_of_these_bands_eV": 0.53}, "structure": {"cell": {"a": 5.357, "b": 3.126, "c": 5.408, "beta": 109.3}, "sites": [["Mg", "1a", 0, 0, 0], ["Mg", "1f", 0, 0.5, 0.5], ["Sc", "1e", 0.5, 0.5, 0], ["Nb", "1g", 0.5, 0, 0.5], ["N", "2m", 0.2645, 0, 0.7416], ["N", "2n", 0.2653, 0.5, 0.265]], "relaxed_in": "r²SCAN", "starting_structure": "a calculated one from the Alexandria database"}, "ground_state": {"method": "r²SCAN", "program": "dft", "energy_above_hull_meV_per_atom": 33, "magnetic_order": "none"}, "notes_on_the_results": {"notes": ["The undoped crystal's own electrons and holes change the coefficient by 10 μV/K or more up to 10¹⁸ per cm³ at 600 K and up to 10¹⁹ at 900 K, and the second set's often at heavier doping and lower temperature too. Those values, of which some even have their sign reversed, hang on the gap, and on giving electrons and holes the same relaxation time. r²SCAN usually makes a gap too narrow. HSE06 gives these bands a gap of 1.08 eV.", "The bands have a gap of 0.53 eV, against a gap of 0.53 eV without spin–orbit coupling.", "Within 0.3 eV of their top, the valence bands have maxima at Γ (one valley) and at Γ (one valley, 0.04 eV lower).", "The highest power factor is sought among the dopings of 10¹⁷ to 10²¹ per cm³ that give the coefficient the carriers' own sign, and leave the Fermi level within 0.5 eV of the gap. At 600 and 900 K it is still rising at one of those limits. At 300 K its coefficient is under 100 μV/K in size, so the carriers' own conduction of heat would leave a poor thermoelectric.", "The remaining notes are on the crystal's structure and ground state.", "At its size, the gap in r²SCAN is typically 20 to 40% too narrow, by our tests, and can be under half the real one."]}, "run_times": {"this_property": ["r²SCAN+SOC single point with band energies, 3 runs (8 atoms, 224 k-points): from 15 s (bands at 126 k-points) to 23 s (bands at 172 k-points) on 16 vCPUs (Intel Xeon), summing to 59 s.", "BoltzTraP2, band interpolation and Boltzmann transport (8 atoms, 5 bands, 388 irreducible k-points): 7 s on 4 vCPUs (AMD EPYC).", "BoltzTraP2, band interpolation and search for valleys (8 atoms, 5 bands, 388 irreducible k-points): 5 s on 4 vCPUs (AMD EPYC).", "Together these used 17 vCPU-minutes."]}}